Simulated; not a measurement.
{"formula": "RbZr2(PO4)3", "space_group": "R-3c", "property": "point defect", "of": {"defect": "interstitial Zr"}, "method": {"name": "HSE06 supercell at one k-point, with the atoms held where r²SCAN left them after a search in PBEsol, and corrected for its size", "program": "VASP 6.6.1, with our DFT code for the band gap and the permittivities, and pydefect 0.10.1 for the correction"}, "notes": ["Charges from +4 to 0 were calculated, in a supercell of 108 atoms whose images lie 9.6 Å apart. There, at one mean-value k-point, away from Γ, VASP relaxed 16 defect structures with PBEsol, and then, with r²SCAN, the best at each charge that the defect held. A relaxation stops, often at its first step in the second functional, once it is predicted to gain under 4 meV more in the first or 8 meV in the second, and that gain is counted. One that runs out of steps may have up to 50 meV left. The size correction (after Kumagai and Oba) uses a static permittivity of 9.5 to 9.7 by axis.", "VASP then ran HSE06 on five of the defect's structures and on the perfect cell, with the atoms held. Those are the states that were stable in r²SCAN or might become so, with any other spin that lay lowest in PBEsol but that neither of the two could hold, and the hybrid hasn't tested any other charge. The valence-band top is the perfect cell's highest level, moved by r²SCAN's step from its k-point to the true top, and the gap of 6.3 eV is HSE06's by our DFT code.", "Each charge's spin was chosen at a k-point that splits degenerate levels, and in PBEsol unless another came close there, so a higher one may be the true one. Only its likeliest places were calculated, so a lower one may have been missed. Only the nearest neighbours are listed, so longer bonds may be left out.", "The remaining notes are on the crystal's structure and ground state.", "The gap in r²SCAN is typically 20 to 30% too narrow, by our tests."], "caution": "Some of these results are doubtful; see the notes after them.", "values": {"host_band_gap_eV": 6.33, "stable_charges": [4, 3, 2, 1, 0], "further_charges_may_be_stable": true, "transition_levels": [{"charges": "+4/+3", "above_valence_band_eV": 2.78, "below_conduction_band_eV": 3.55}, {"charges": "+3/+2", "above_valence_band_eV": 4.19, "below_conduction_band_eV": 2.14}, {"charges": "+2/+1", "above_valence_band_eV": 4.2, "below_conduction_band_eV": 2.12}, {"charges": "+1/0", "above_valence_band_eV": 6.12, "below_conduction_band_eV": 0.21}]}, "structure": {"cell": {"a": 8.707, "c": 24.529}, "sites": [["Rb", "6b", 0, 0, 0], ["Zr", "12c", 0, 0, 0.1511], ["P", "18e", 0.2848, 0, 0.25], ["O", "36f", 0.0262, 0.2017, 0.9004], ["O", "36f", 0.0548, 0.2143, 0.2009]], "relaxed_in": "r²SCAN", "starting_structure": "a calculated one from the Materials Cloud three-dimensional crystals database, as copied in the data set Massive Atomic Diversity"}, "ground_state": {"method": "r²SCAN", "program": "our DFT code", "energy_above_hull_meV_per_atom": 0, "magnetic_order": "none"}, "notes_on_the_results": {"notes": ["As the Fermi level rises through the gap, the defect's charge goes from +4 to +3, then +2, then +1, then 0. (+4/+3) lies 2.78 eV above the valence-band top and 3.55 eV below the conduction-band bottom. (+3/+2) lies 4.19 eV above the valence-band top and 2.14 eV below the conduction-band bottom. (+2/+1) lies 4.20 eV above the valence-band top and 2.12 eV below the conduction-band bottom. (+1/0) lies 6.12 eV above the valence-band top and 0.21 eV below the conduction-band bottom. No negative state was found to be stable in the gap.", "Counting from the valence-band top, the study from r²SCAN's energies, in the same gap, has (+4/+3) at 2.88 eV; (+3/+1) at 4.09 eV; (+1/0) at 6.11 eV.", "At a charge of +4, it has 7 O at 2.14 to 2.29 Å. At a charge of +3, with one unpaired electron and 93% of the atoms' spin on one Zr, it has 7 O at 2.19 to 2.49 Å. At a charge of +2, with two unpaired electrons and 88% of the atoms' spin on one Zr, it has 6 O at 2.28 to 2.36 Å, and one Rb atom has moved 0.7 Å away from it. At a charge of +1, with one unpaired electron and 87% of the atoms' spin on one Zr, it has 5 O at 1.94 to 2.35 Å, and one P atom has moved 1.3 Å away from it. At a charge of 0, it has 6 O at 2.26 to 2.74 Å.", "Where Zr has a partly filled d or f shell, its levels are less sure, since its structures and spins come from semilocal functionals, and a hybrid too can misplace such a shell. No run was made at a negative charge, since the search stops where PBEsol shows no level of the defect's own for more electrons, so such a state isn't ruled out.", "The charge +2 is stable by only 0.01 eV, which is within this method's error, so it may not be stable at all. HSE06 often makes so wide a gap too narrow, by a few tenths of an eV or, in the widest, by over 2 eV, so levels may lie further from one edge or both than is given, and one just inside the true gap may be missed."], "on_the_method": {"known_error": "This sort of defect wasn't checked systematically, but donors' levels deeper than 0.1 eV were 0.3 eV from measured ones on average, and anion vacancies' 0.5 eV."}}, "run_times": {"this_property": ["Our DFT code, r²SCAN single point (36 atoms, 25 k-points): 17 s on 4 vCPUs (Intel Xeon).", "Our DFT code, HSE06 single point with band energies (36 atoms, 16 k-points, bands at 2 k-points): 89 s on 16 vCPUs (AMD EPYC).", "Our DFT code, r²SCAN single point with band energies (36 atoms, 50 k-points, bands at 4 k-points): 13 s on 16 vCPUs (Intel Xeon).", "Our DFT code, r²SCAN DFPT Γ-point phonons, permittivity and Born charges with their ground state (36 atoms, 25 k-points, further k-points of its own for the field's response): 81 s on 16 vCPUs (AMD EPYC).", "pydefect, finite-size charge corrections, 23 runs: 2 to 3 s each on 4 vCPUs, summing to 59 s.", "Its runs, timed or not, include those on the perfect crystal, and the semilocal search for the defect's structures."]}}